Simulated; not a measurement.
{"formula": "Rb3CuO2", "space_group": "P2_1/c", "property": "electric field gradients and quadrupole couplings", "method": {"name": "r²SCAN", "program": "dft", "known_error": "In our tests on 74 crystals, 83 quadrupole couplings of various elements lay typically 10% from the measured ones, and within 25% four times in five, though small ones can be far off."}, "notes": ["The gradients are for atoms at rest. Vzz is the tensor's principal value of largest size. A coupling is the size of eQVzz/h, for the isotope's tabulated quadrupole moment Q (Stone, IAEA, INDC(NDS)-0833, 2021). A site's number counts its element's sites in the structure's order.", "The remaining notes are on the crystal's structure and ground state.", "r²SCAN puts Cu's and Ag's filled d levels too high, so such a compound's gap is typically 0.8 to 1.5 eV too narrow, and can close."], "caution": "Some of these results are doubtful; see the notes after them.", "structure": {"cell": {"a": 6.723, "b": 9.668, "c": 9.404, "beta": 111.98}, "sites": [["Rb", "4e", 0.2368, 0.0228, 0.3749], ["Rb", "4e", 0.2542, 0.0338, 0.9954], ["Rb", "4e", 0.2579, 0.7084, 0.1872], ["Cu", "4e", 0.2093, 0.1796, 0.673], ["O", "4e", 0.0079, 0.699, 0.3786], ["O", "4e", 0.4311, 0.0619, 0.7224]], "relaxed_in": "r²SCAN", "starting_structure": "a measured one from the Crystallography Open Database"}, "values": {"sites": {"Rb1": {"Vzz_1e21_V_per_m2": 4.59, "asymmetry": 0.55, "isotope": "87Rb", "quadrupole_coupling_size_MHz": 14.8, "highest_NQR_line_MHz": 7.77}, "Rb2": {"Vzz_1e21_V_per_m2": 3.96, "asymmetry": 0.79, "isotope": "87Rb", "quadrupole_coupling_size_MHz": 12.8, "highest_NQR_line_MHz": 7.03}, "Rb3": {"Vzz_1e21_V_per_m2": 2.19, "asymmetry": 0.82, "isotope": "87Rb", "quadrupole_coupling_size_MHz": 7.06, "highest_NQR_line_MHz": 3.9}, "Cu": {"Vzz_1e21_V_per_m2": -10.9, "asymmetry": 0.03, "Vzz_axis": "towards a neighbouring O", "isotope": "63Cu", "quadrupole_coupling_size_MHz": 57.8, "highest_NQR_line_MHz": 28.9}, "O1": {"Vzz_1e21_V_per_m2": 4.87, "asymmetry": 0.18, "isotope": "17O", "quadrupole_coupling_size_MHz": 3.02, "highest_NQR_line_MHz": 0.899}, "O2": {"Vzz_1e21_V_per_m2": 4.75, "asymmetry": 0.19, "isotope": "17O", "quadrupole_coupling_size_MHz": 2.94, "highest_NQR_line_MHz": 0.875}}}, "ground_state": {"method": "r²SCAN", "program": "dft", "energy_above_hull_meV_per_atom": 0, "magnetic_order": "none"}, "notes_on_the_results": {"notes": ["Among the atoms of Cu, Vzz lies along 2 different directions.", "By Löwdin's projections, Cu's d orbitals hold 9.58 electrons, and dxy + dx²−y² − (dxz + dyz)/2 − dz² is +0.38, with z along the axis of Vzz. These counts move charge from anions to cations, so they compare only between sites with like neighbours, and to about 0.03 electron. A positive imbalance makes Vzz more positive, but uneven p orbitals, which aren't counted, often outweigh it.", "Where the asymmetry is near 1, Vzz's sign and axis say little."]}, "run_times": {"this_property": ["r²SCAN single point with electric field gradients (24 atoms, 72 k-points): 16 s on 16 vCPUs (AMD EPYC).", "r²SCAN single point (24 atoms, 72 k-points): 24 s on 16 vCPUs (AMD EPYC).", "Together these used 11 vCPU-minutes."]}}